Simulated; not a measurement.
{"formula": "K3Pu2ZrS6", "space_group": "C2/m", "property": "Bader charges", "method": {"name": "r²SCAN+rVV10, with Bader's analysis of the density", "program": "our DFT code", "known_error": "In our tests on over 100 crystals, our DFT code's and VASP's mean charges of an element differed by 0.01 e in the median, and by about 0.3 e at most, in perchlorates, where our DFT code's match a calculation with all the electrons."}, "notes": ["A Bader charge is not an oxidation state: in a salt it's usually smaller, and in an alloy it also counts how the atoms share the space.", "Our own script averages the atoms' charges, and gives any maximum of the density on a bond between two like atoms of a non-metal or metalloid to those atoms.", "Electrons between the atoms, as in an electride, count as an atom's unless the density has a maximum there.", "The values leave out spin–orbit coupling.", "The remaining notes are on the crystal's structure and ground state.", "A partly filled 5f shell has several states in r²SCAN, and a calculation can end in one that is up to 0.1 eV per atom above the lowest, with another gap and another ranking of the magnetic orders. In our tests, r²SCAN's volumes for metals with moments on plutonium ran from 6% too small to 10% too large.", "The ground state's moments on plutonium are the spins alone, without the orbital moments that spin–orbit coupling brings. The real moments on plutonium, and their order, may be quite different, and in many such metals they vanish.", "DFT can miss strong correlation in the 5f bands of plutonium, so the real states at the Fermi level may be quite different.", "r²SCAN+rVV10 can give a metal moments that are too large, or that the real one lacks, and can choose the wrong order."], "caution": "The crystal's structure or ground state is in some doubt; see the notes after the results.", "structure": {"cell": {"a": 6.916, "b": 12.13, "c": 7.621, "beta": 107.97}, "sites": [["K", "2a", 0, 0, 0], ["K", "4g", 0, 0.3297, 0], ["Pu", "4h", 0, 0.1659, 0.5], ["Zr", "2d", 0, 0.5, 0.5], ["S", "4i", 0.2529, 0, 0.7052], ["S", "8j", 0.2241, 0.3439, 0.7036]], "relaxed_in": "r²SCAN+rVV10", "starting_structure": "a calculated one from the Alexandria database"}, "values": {"mean_charges_e": {"K": 0.8, "Pu": 1.72, "Zr": 2.11, "S": -1.32}, "mean_basin_volumes_Å3": {"K": 20.6, "Pu": 21.0, "Zr": 13.5, "S": 31.1}}, "ground_state": {"method": "r²SCAN+rVV10", "program": "our DFT code", "energy_above_hull_meV_per_atom": 9, "magnetic_order": "ferromagnetic", "kind_of_order_is_decided_in_this_method": false}, "notes_on_the_results": {"notes": ["The remaining notes are on the crystal's structure and ground state.", "The magnetic order is undecided, since the lowest states are too close to rank with confidence."]}, "run_times": {"this_property": ["Our DFT code, r²SCAN+rVV10 single point with Bader charges (12 atoms, 320 k-points, spin-polarised): 2.2 min on 16 vCPUs (Intel Xeon)."]}}